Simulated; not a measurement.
{"formula": "Ca3Ag4Al4", "space_group": "I-43m", "property": "optical response and colour of a metal", "method": {"name": "r²SCAN", "program": "dft", "known_error": "In our tests on 21 metals, its reflectance near 633 nm missed the measured one by 4 percentage points in the median, but by 19 to 28 in copper, TiN and AuAl₂, and in an earlier test by 38 in VN."}, "notes": ["The spectrum is that of independent particles, without local fields or spin–orbit coupling. The free electrons' damping isn't calculated, but taken as 0.1 eV. The transitions between bands are smeared by 0.1 eV, and their lifetimes, which would smooth peaks and dips, are left out.", "A reflectance is a flat surface's at normal incidence, and the colour is that of its mirror reflection in daylight. They and ε are means over polarisations. The film is free-standing and has that mean ε, and the sunlight is AM1.5G. The sphere is far smaller than the wavelength, and a value for a range is a mean over photon energy.", "r²SCAN puts the filled d bands of Ag too high, so any transitions from them begin too low, in a true metal by some tenths of an eV.", "The lowest plasmon is taken as the first energy at which ε₁ rises through zero with an ε₂ under 2, or under 5 if that zero is sharp. The strongest peak of energy loss can lie far higher. Over 8 eV ε₁ often grazes zero, so the plasmon can be many eV wide, and another zero could have counted. Its energy hasn't been tested against measurement."], "values": {"unscreened_plasma_energy_of_free_electrons_eV": 2.93, "lowest_plasmon_eV": 10.97, "interband_onset_eV": null, "reflectance_percent": {"450 nm": 58, "550 nm": 64, "633 nm": 62, "650 nm": 62}, "permittivity_at_633_nm": {"ε1": -6.2, "ε2": 24}, "interband_ε2": {"0.5 eV": 25, "0.75 eV": 25, "1 eV": 59, "1.25 eV": 31, "1.5 eV": 24, "2 eV": 24, "3 eV": 7.9, "5 eV": 3.9}, "plasmonic_quality_−ε1/ε2_at_633_nm": 0.25, "colour_CIELAB": {"L*": 84, "a*": -3, "b*": 4, "C*": 5}, "sunlight_absorbed_by_an_opaque_piece_percent": 39, "daylight_through_a_10_nm_film_percent": 22, "absorption_of_a_small_sphere_in_water_um2_per_um3": {"400 to 700 nm": 20, "700 to 1350 nm": 4.5}, "mean_interband_ε2_from_800_to_2500_nm": 33}, "structure": {"cell": {"a": 7.924}, "sites": [["Ca", "6b", 0, 0.5, 0.5], ["Ag", "8c", 0.1952, 0.1952, 0.1952], ["Al", "8c", 0.3753, 0.3753, 0.3753]], "relaxed_in": "r²SCAN", "starting_structure": "a calculated one from the Alexandria database"}, "ground_state": {"method": "r²SCAN", "program": "dft", "energy_above_hull_meV_per_atom": 54, "magnetic_order": "none"}, "notes_on_the_results": {"notes": ["The mean ε₁ first rises through zero at 0.56 eV, but with an ε₂ of 25 that is too damped to count as a plasmon. The lowest zero that is sharp, or has little loss, is the plasmon at 10.97 eV.", "Up to 8 eV, the mean ε₂ of the transitions between bands has a local peak of 61 at 1.0 eV. It is already over 1 at 0.3 eV, the lowest energy that is looked at, so no onset is given. A clear window, in which it stays under 1 just above the plasmon, is looked for only where the plasmon lies under 5 eV.", "The absorption of a small sphere of it in water has no strong, clear peak between 0.5 and 5 eV, but rises to 125 μm² per μm³ by 5 eV. The sphere's plasmon needs ε₁ near −3.5 and a small ε₂."]}, "run_times": {"this_property": ["r²SCAN single point with independent-particle optics (11 atoms, 7×7×7 k-mesh, 147 bands, k·p interpolation between the k-points): 70 s on 4 vCPUs (AMD EPYC)."]}}